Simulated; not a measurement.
{"formula": "ScCuGe", "space_group": "P6_3mc", "property": "Bader charges", "method": {"name": "r²SCAN, with Bader's analysis of the density", "program": "our DFT code", "known_error": "In our tests on over 100 crystals, our DFT code's and VASP's mean charges of an element differed by 0.01 e in the median, and by about 0.3 e at most, in perchlorates, where our DFT code's match a calculation with all the electrons."}, "notes": ["A Bader charge is not an oxidation state: in a salt it's usually smaller, and in an alloy it also counts how the atoms share the space.", "Our own script averages the atoms' charges, and gives any maximum of the density on a bond between two like atoms of a non-metal or metalloid to those atoms.", "Electrons between the atoms, as in an electride, count as an atom's unless the density has a maximum there."], "structure": {"cell": {"a": 4.134, "c": 6.603}, "sites": [["Sc", "2a", 0, 0, 0], ["Cu", "2b", "1/3", "2/3", 0.1903], ["Ge", "2b", "1/3", "2/3", 0.7824]], "relaxed_in": "r²SCAN", "starting_structure": "a calculated one from the Alexandria database"}, "values": {"mean_charges_e": {"Sc": 1.56, "Cu": -0.52, "Ge": -1.05}, "mean_basin_volumes_Å3": {"Sc": 11.0, "Cu": 15.8, "Ge": 22.0}}, "ground_state": {"method": "r²SCAN", "program": "our DFT code", "energy_above_hull_meV_per_atom": 0, "magnetic_order": "none"}, "run_times": {"this_property": ["Our DFT code, r²SCAN single point with Bader charges (6 atoms, 1,152 k-points): 40 s on 4 vCPUs (Intel Xeon)."]}}